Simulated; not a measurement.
{"formula": "YbO(OH)", "space_group": "P2_1/m", "property": "band gap and magnetic moments under pressure", "method": {"name": "r²SCAN, from cells of slightly less and more volume with the shape and atoms relaxed, at 0 K", "program": "dft", "known_error": "In our tests of r²SCAN on nine mostly stiff crystals without moments, the gap's dE/d ln V was on average 1.0 eV from the measured one and its dE/dP 7 meV per GPa, though a soft crystal's error per GPa can be many times that, and those tests say nothing of a magnet's slopes."}, "notes": ["The slopes leave out spin–orbit coupling, which can change them.", "The remaining notes are on the crystal's structure and ground state.", "r²SCAN binds trivalent Yb too weakly, by about 0.6 eV for each Yb atom beyond its usual error, and divalent YbCl₂ by 0.4, in our tests against measurement. It also puts Yb's filled 4f levels too high, which narrows the gap of a compound of divalent Yb or closes it.", "Beside the open 4f shell of trivalent Ce, Eu or Yb, the gap in r²SCAN usually opens at the 4f levels, and was 4 to 8 times too narrow in our tests on five oxides.", "With spin–orbit coupling a gap in r²SCAN is usually too narrow, so it needn't be nearer the real one than the gap without.", "r²SCAN can choose the wrong magnetic order, or give one to a crystal that really has none."], "caution": "Some of these results are doubtful; see the notes after them.", "structure": {"cell": {"a": 4.26, "b": 3.563, "c": 5.839, "beta": 109.07}, "sites": [["Yb", "2e", 0.1696, 0.25, 0.3116], ["O", "2e", 0.7335, 0.25, 0.4453], ["O", "2e", 0.7512, 0.25, 0.9365], ["H", "2e", 0.5186, 0.25, 0.9188]], "relaxed_in": "r²SCAN", "starting_structure": "a calculated one from the Materials Project"}, "values": {"gap_slope_with_pressure_meV_per_GPa": 5.4, "gap_slope_with_log_volume_eV": -0.65, "least_direct_gap_slope_with_log_volume_eV": -0.81, "log_moment_slope_with_log_volume": 0.0, "hydrostatic_bulk_modulus_GPa": 122}, "ground_state": {"method": "r²SCAN", "program": "dft", "energy_above_hull_meV_per_atom": 0, "band_gap_eV": 0.7, "band_gap_with_spin_orbit_eV": 0.52, "magnetic_order": "antiferromagnetic", "kind_of_order_is_decided_in_this_method": false}, "notes_on_the_results": {"notes": ["With 2% less and more volume (steps of 0.02 in ln V), and the shape and atoms relaxed, in the same magnetic order, the pressure changes by +2.54 and −2.34 GPa, which is a bulk modulus of 122 GPa. Each 1% of volume changes a by 0.29%, b by 0.38% and c by 0.33%, and the angles too.", "The r²SCAN gap changes by +12 meV when squeezed and by −14 meV when stretched, so dE/d ln V is −0.65 eV and dE/dP is 5.4 meV per GPa.", "The least direct gap changes by +15 meV when squeezed and by −17 meV when stretched, so its dE/d ln V is −0.81 eV and its dE/dP is 6.6 meV per GPa.", "The integral of the spin density's size, which is 0.26 μB per atom, changes by 0.00% when squeezed and by −0.01% when stretched, so d ln m/d ln V is 0.00.", "A slope of under 1 eV in the volume is within the method's error, so even its sign is unsure.", "The remaining notes are on the crystal's structure and ground state.", "Learned potentials relaxed some other structures of this formula and put them higher, and DFT didn't calculate them, so one may still be lower.", "The magnetic order is undecided, since the lowest states are too close to rank with confidence."]}, "run_times": {"this_property": ["r²SCAN relaxation in a fixed cell, 7 runs (16 atoms, 224 k-points, spin-polarised): from 85 s (3 steps) to 6.0 min (6 steps) on 16 vCPUs, summing to 18 min.", "r²SCAN single point with band energies, 3 runs (16 atoms, 224 k-points, spin-polarised): from 27 s (bands at 54 k-points) to 66 s (bands at 57 k-points) on 16 vCPUs (AMD EPYC), summing to 2.5 min.", "Together these used 5.6 vCPU-hours."]}}